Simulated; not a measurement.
{"formula": "TiVO4", "space_group": "C2/m", "property": "orbital make-up of the electronic states", "method": {"name": "r²SCAN+U (U = 1.4 eV on Ti and 1 eV on V), with Löwdin's projections of the states", "program": "our DFT code", "known_error": "In our tests on eleven compounds of Cr to Ni, VASP's U, which acts on other orbitals than our DFT code's, gave the d states 1 to 9 points more of the valence edge, in one made the lowest empty state another band's, and moved the d states' centre up by up to 0.4 eV and the anion's p down by up to 0.6 in the five where those were compared, while another choice of orbitals often changes a share by 10 to 60% of itself."}, "notes": ["Our DFT code projects the states on free atoms' orbitals, made orthogonal by Löwdin's method, and our own script averages over energy, so counts and shares are approximate.", "A shell's centre is the mean energy of the middle 80% of its filled states, over all its element's atoms, and its marks are the means around their 10% and 90% points. Its count includes its share of the bonds, so a formally empty shell has one too.", "What a shell has below the lowest energy that is counted, as in the 2s bands of N, O and F, is left out, so its count can be short.", "Energies are from the valence-band top, and states are counted down to −12 eV. A shell may have gaps between its marks, so its centre is a mean and needn't be a level. Weight in a distant band can pull a mark far out, and the centre too.", "The U lowers the filled states of the shell that it acts on and raises the empty ones, so these figures depend on its size.", "The shares of the highest filled and the lowest empty state are means over any states that are degenerate with them. Those within 0.3 eV can differ, since a flatter band nearby can outweigh that state.", "The rest of the states lies in shells that aren't named, such as most elements' outer s, or in no orbital, as between the atoms. Most metals' empty p shells aren't projected on, so their neighbours' counts and shares take in part of that weight.", "The remaining notes are on the crystal's structure and ground state.", "r²SCAN+U can choose the wrong magnetic order, or give one to a crystal that really has none.", "A U can give moments to a compound with one d electron that really has none, as it does the metal SrVO₃, and VO₂, whose ions really pair."], "caution": "The crystal's structure or ground state is in some doubt; see the notes after the results.", "values": {"filled_shells": {"Ti 3d": {"electrons_per_atom": 1.9, "centre_eV": -4.93, "lower_mark_eV": -6.2, "upper_mark_eV": -2.9}, "V 3d": {"electrons_per_atom": 2.9, "centre_eV": -3.83, "lower_mark_eV": -6.2, "upper_mark_eV": -0.3}, "O 2p": {"electrons_per_atom": 4.9, "centre_eV": -4.15, "lower_mark_eV": -6.1, "upper_mark_eV": -2.3}}, "shares_within_0.3_eV_of_the_valence_band_top_percent": {"V 3d": 69, "O 2p": 24, "Ti 3d": 5, "the rest": 2}, "shares_within_0.3_eV_of_the_conduction_band_bottom_percent": {"V 3d": 57, "Ti 3d": 30, "O 2p": 12, "the rest": 2}, "shares_of_the_highest_filled_state_percent": {"V 3d": 66, "O 2p": 27, "Ti 3d": 5, "the rest": 2}, "shares_of_the_lowest_empty_state_percent": {"V 3d": 60, "Ti 3d": 26, "O 2p": 12, "the rest": 2}, "other_spins_edge_below_the_valence_band_top_eV": 2.05, "other_spins_edge_above_the_conduction_band_bottom_eV": 0.36, "top_and_bottom_have_opposite_spins": false}, "structure": {"cell": {"a": 12.203, "b": 3.741, "c": 6.449, "beta": 106.91}, "sites": [["Ti", "4i", 0.1006, 0, 0.197], ["V", "4i", 0.1982, 0, 0.7809], ["O", "4i", 0.0576, 0, 0.8724], ["O", "4i", 0.1338, 0, 0.5147], ["O", "4i", 0.2614, 0, 0.1455], ["O", "4i", 0.3594, 0, 0.7855]], "relaxed_in": "r²SCAN+U (U = 1.4 eV on Ti and 1 eV on V)", "starting_structure": "a calculated one from the Alexandria database"}, "ground_state": {"method": "r²SCAN+U", "program": "our DFT code", "energy_above_hull_meV_per_atom": 2, "magnetic_order": "ferromagnetic", "kind_of_order_is_decided_in_this_method": false}, "notes_on_the_results": {"notes": ["The remaining notes are on the crystal's structure and ground state.", "The magnetic order is undecided, since the lowest states are too close to rank with confidence.", "The electrons with a U may settle in several states, and this is the lowest that a search found in this cell."]}, "run_times": {"this_property": ["Our DFT code, r²SCAN+U single point with density of states (12 atoms, 196 k-points, 2,304-point k-mesh for the density of states, spin-polarised): 91 s on 16 vCPUs (AMD EPYC)."]}}